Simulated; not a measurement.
{"formula": "Mg4AgIn5", "space_group": "P4/mmm", "property": "plasma frequency and Fermi velocity", "method": {"name": "r²SCAN", "program": "The DFT code and BoltzTraP2 26.3.1", "known_error": "In our tests on 28 metals, its plasma frequencies missed the measured ones by 13% in the median and were mostly too high, most of all in the magnets Fe and FeSn, at 1.7 and 2.6 times the measured."}, "notes": ["BoltzTraP2 interpolated the bands from 1554 irreducible k-points. The sums over the Fermi surface are at 300 K, without spin–orbit coupling. The plasma frequency is Drude's, unscreened. All electrons are taken to have one mean free path λ, which isn't calculated. Correlations that make electrons heavier are left out."], "caution": "The crystal's structure or ground state is in some doubt; see the notes after the results.", "values": {"plasma_frequency_eV": 7.6, "rms_fermi_velocity_1e5_m_per_s": 11.9, "resistivity_times_mean_free_path_1e-16_ohm_m2": 10.8, "lowest_plasma_frequency_eV": 6.5, "highest_plasma_frequency_eV": 8.1, "resistivity_times_mean_free_path_along_best_axis_1e-16_ohm_m2": 9.75, "resistivity_times_mean_free_path_along_worst_axis_1e-16_ohm_m2": 14.0}, "structure": {"cell": {"a": 3.192, "c": 21.721}, "sites": [["Mg", "2g", 0, 0, 0.1947], ["Mg", "2g", 0, 0, 0.3984], ["Ag", "1a", 0, 0, 0], ["In", "1d", 0.5, 0.5, 0.5], ["In", "2h", 0.5, 0.5, 0.0928], ["In", "2h", 0.5, 0.5, 0.2967]], "relaxed_in": "r²SCAN", "starting_structure": "a calculated one from the Alexandria database"}, "ground_state": {"method": "r²SCAN", "program": "dft", "energy_above_hull_meV_per_atom": 24, "magnetic_order": "none"}, "notes_on_the_results": {"notes": ["The plasma frequency is 8.10 eV in the ab plane and 6.50 along c, with a root mean square of 7.60. On their own k-mesh, these sums have 0.35 states per eV and atom at the Fermi level.", "The resistivity times λ is 9.75 × 10⁻¹⁶ Ω m² in the ab plane and 14.0 along c, with a harmonic mean of 10.8.", "The remaining notes are on the crystal's structure and ground state.", "The crystal's relaxation moved far from the starting structure."]}, "run_times": {"this_property": ["r²SCAN single point with band energies (10 atoms, 196 k-points, bands at 57 k-points): 17 s on 4 vCPUs (AMD EPYC).", "r²SCAN single point with band energies, 8 runs (10 atoms, 196 k-points): from 7 s (bands at 108 k-points) to 35 s (bands at 1,554 k-points) on 16 vCPUs (AMD EPYC), summing to 2.7 min.", "BoltzTraP2, band interpolation and Boltzmann transport, 5 runs (10 atoms, 8 bands): from 16 s (57 irreducible k-points) to 36 s (1,554 irreducible k-points) on 4 vCPUs (AMD EPYC), summing to 2.0 min.", "Together these used 53 vCPU-minutes."]}}